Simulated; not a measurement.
{"formula": "K2Zn3S4", "space_group": "Ibam", "property": "band gap", "method": {"name": "HSE06, without phonons or spin–orbit coupling, but for the values that name the coupling", "program": "dft", "known_error": "In our tests on 150 semiconductors to which it gave 1 to 4 eV, HSE06 missed the measured gap by 0.3 eV on average, and was up to about 1 eV too narrow in ionic ones."}, "notes": ["Coordinates of k are in the reciprocal axes of the conventional cell."], "structure": {"cell": {"a": 5.693, "b": 10.884, "c": 13.232}, "sites": [["K", "8j", 0.2359, 0.3776, 0], ["Zn", "4a", 0, 0, 0.25], ["Zn", "8g", 0, 0.2765, 0.25], ["S", "16k", 0.2233, 0.1319, 0.1472]], "relaxed_in": "r²SCAN", "starting_structure": "a calculated one from the Materials Project"}, "values": {"band_gap_eV": 3.77, "gap_type": "indirect", "valence_top_at": "zone-boundary point k = (0, 0, 1)", "conduction_bottom_at": "Γ", "least_direct_gap_eV": 3.81, "least_direct_gap_at": "Γ", "band_gap_with_spin_orbit_eV": 3.76}, "measured": ["Measured on K2Zn3S4 (P2/c): band gap 3.7 eV (powder, diffuse reflectance)."], "ground_state": {"method": "r²SCAN", "program": "dft", "energy_above_hull_meV_per_atom": 0, "band_gap_eV": 3.24, "magnetic_order": "none"}, "notes_on_the_results": {"notes": ["The gap with spin–orbit coupling is HSE06's, less the 0.01 eV that the coupling takes from the gap in r²SCAN on this structure."]}, "run_times": {"this_property": ["HSE06 single point with band energies (18 atoms, 24 k-points, bands at 1 k-point): 16 s on 16 vCPUs (AMD EPYC).", "r²SCAN+SOC single point with band energies (18 atoms, 32 k-points, with a search for the band edges over many further k-points): 19 s on 16 vCPUs (AMD EPYC).", "Together these used 9.3 vCPU-minutes.", "Of these, the runs added for a study of the band edges with spin–orbit coupling (methods run: r²SCAN+SOC) used 5.1 vCPU-minutes.", "A calculation may also rest on runs that weren't added for it."]}}